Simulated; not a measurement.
{"formula": "Rh2MnSb", "space_group": "I4/mmm", "property": "optical response and colour of a metal", "method": {"name": "r²SCAN", "program": "dft", "known_error": "In our tests on 21 metals, its reflectance near 633 nm missed the measured one by 4 percentage points in the median, but by 19 to 28 in copper, TiN and AuAl₂, and in an earlier test by 38 in VN."}, "notes": ["The spectrum is that of independent particles, without local fields or spin–orbit coupling. The free electrons' damping isn't calculated, but taken as 0.1 eV. The transitions between bands are smeared by 0.1 eV, and their lifetimes, which would smooth peaks and dips, are left out.", "A reflectance is a flat surface's at normal incidence, and the colour is that of its mirror reflection in daylight. They and ε are means over polarisations. The film is free-standing and has that mean ε, and the sunlight is AM1.5G. The sphere is far smaller than the wavelength, and a value for a range is a mean over photon energy.", "These are the figures of the magnetic order that is given, and can change much with that order. The plasma energy and colour can be far off if the moments are false.", "The lowest plasmon is taken as the first energy at which ε₁ rises through zero with an ε₂ under 2, or under 5 if that zero is sharp. The strongest peak of energy loss can lie far higher. Over 8 eV ε₁ often grazes zero, so the plasmon can be many eV wide, and another zero could have counted. Its energy hasn't been tested against measurement.", "The remaining notes are on the crystal's structure and ground state.", "r²SCAN can give a metal moments that are too large, or that the real one lacks, and can choose the wrong order."], "values": {"unscreened_plasma_energy_of_free_electrons_eV": 5.44, "least_unscreened_plasma_energy_over_polarisations_eV": 4.1, "polarisation_of_plasmon_and_onset": "along c", "lowest_plasmon_eV": 16.68, "interband_onset_eV": null, "reflectance_percent": {"450 nm": 46, "550 nm": 48, "633 nm": 49, "650 nm": 49}, "permittivity_at_633_nm": {"ε1": 4.6, "ε2": 16}, "interband_ε2": {"0.5 eV": 13, "0.75 eV": 12, "1 eV": 12, "1.25 eV": 14, "1.5 eV": 17, "2 eV": 16, "3 eV": 15, "5 eV": 7.9}, "colour_CIELAB": {"L*": 75, "a*": 1, "b*": 2, "C*": 3}, "sunlight_absorbed_by_an_opaque_piece_percent": 47, "daylight_through_a_10_nm_film_percent": 28, "width_of_hyperbolic_range_eV": 0.0, "absorption_of_a_small_sphere_in_water_um2_per_um3": {"400 to 700 nm": 14, "700 to 1350 nm": 5.9}, "mean_interband_ε2_from_800_to_2500_nm": 13}, "structure": {"cell": {"a": 4.158, "c": 7.078}, "sites": [["Rh", "4d", 0, 0.5, 0.25], ["Mn", "2a", 0, 0, 0], ["Sb", "2b", 0, 0, 0.5]], "relaxed_in": "r²SCAN", "starting_structure": "a calculated one from the Materials Cloud three-dimensional crystals database, as copied in the data set Massive Atomic Diversity"}, "ground_state": {"method": "r²SCAN", "program": "dft", "energy_above_hull_meV_per_atom": 29, "magnetic_order": "ferromagnetic"}, "notes_on_the_results": {"notes": ["The DFT code found the electrons' ground state again for the spectrum, with its own PAW datasets, at the structure that an earlier build had relaxed. The spectrum's ε₁ includes, at each photon energy, the part from the empty bands above those that are summed, and from the atoms' cores where their datasets allow that.", "The free electrons' plasma energy is 5.44 eV (4.1 across c and 7.4 along c). The plasmon is given for light polarised along c, where the crystal conducts best. That polarisation's ε₁ first rises through zero at 2.90 eV, but with an ε₂ of 11 that is too damped to count as a plasmon. The lowest zero that is sharp, or has little loss, is the plasmon at 16.68 eV.", "Up to 8 eV, the mean ε₂ of the transitions between bands has a local peak of 17 at 1.6 eV. For light polarised along c, the ε₂ of the transitions between bands is already over 1 at 0.3 eV, the lowest energy that is looked at, so no onset is given. A clear window, in which it stays under 1 just above the plasmon, is looked for only where the plasmon lies under 5 eV.", "At 633 nm, by axis, ε is 9.4 + 17i across c and −4.9 + 15i along c. Depending on the polarisation, it reflects 46% across c and 57% along c, a contrast of 11 points.", "The absorption of a small sphere of it in water has no strong, clear peak between 0.5 and 5 eV, but rises to 55 μm² per μm³ by 5 eV. The sphere's plasmon needs ε₁ near −3.5 and a small ε₂.", "From 0.88 eV to 2.90 eV, ε₁ is negative for one polarisation and positive for another, and that is the widest of several such stretches. But to count as hyperbolic it has to be larger in size than ε₂ in both, and no such range is 0.05 eV wide. Within that stretch it comes nearest at 1.36 eV, where ε is 10 + 17i across c and −12 + 16i along c.", "ε₁ only grazes zero at the plasmon of 16.68 eV, so a small change in ε₁ would remove that crossing. At energies just above the plasmon it stays under 0.02, and it turns negative again at 16.92 eV. Its widest positive stretch after that is from 20.83 eV to the spectrum's end, at 24.00 eV."]}, "run_times": {"this_property": ["r²SCAN single point with independent-particle optics (4 atoms, 3,456 k-points, 35 empty bands, k·p interpolation between the k-points, spin-polarised): 92 s on 16 vCPUs (Intel Xeon)."]}}